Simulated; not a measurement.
{"formula": "HgCdAt4", "space_group": "P-4m2", "property": "spin–orbit splittings at the band edges", "method": {"name": "r²SCAN with spin–orbit coupling", "program": "dft", "known_error": "In our tests on 11 semiconductors with no atom heavier than tellurium, r²SCAN's split-off energies were typically 5% under the measured ones (in Carrier and Wei, arXiv:cond-mat/0403409), while its gaps are usually too narrow, and its spin splittings have had only one test against measurement (Sakano et al., arXiv:1205.3005)."}, "notes": ["The bands, and so the gap, were made self-consistent with spin–orbit coupling, with no atom moved.", "Coordinates of k are in the reciprocal axes of the conventional cell.", "The remaining notes are on the crystal's structure and ground state.", "Nearly all the compounds of At from which the hull is built are copies of like elements' compounds, so a missing competing phase is likelier than usual.", "Spin–orbit coupling, left out unless a result names it, is strong in At. In our r²SCAN tests it raised four astatides' formation energies by 0.2 eV per At atom, lowered KAtF₄'s by as much, and narrowed the astatides' gaps by up to 0.9 eV.", "The ground state's two gaps alone don't show whether spin–orbit coupling has inverted the bands.", "Without spin–orbit coupling, a narrow gap in r²SCAN+rVV10 of a compound of Sb, Te, Hg or Tl can be too wide as well as too narrow.", "With spin–orbit coupling a gap in r²SCAN+rVV10 is usually too narrow, unless the bands are inverted, so it needn't be nearer the real one than the gap without."], "caution": "Some of these results are doubtful; see the notes after them.", "structure": {"cell": {"a": 4.492, "c": 12.872}, "sites": [["Hg", "1a", 0, 0, 0], ["Cd", "1c", 0.5, 0.5, 0.5], ["At", "2g", 0, 0.5, 0.1433], ["At", "2g", 0, 0.5, 0.6418]], "relaxed_in": "r²SCAN+rVV10", "starting_structure": "a guess, made by putting other elements into another crystal's structure, with its cell estimated from like compounds, by learned potentials and a fit to DFT's volumes"}, "values": {"r²SCAN_gap_without_the_coupling_eV": 1.07, "r²SCAN_gap_with_the_coupling_eV": 0.3, "valence_top_at": "near k = (0.01, 0, 0)", "conduction_bottom_at": "Γ", "valence_spin_splitting_meV": 11, "valence_spin_splitting_coefficient_α_eV_Å": 0.74, "conduction_spin_splitting_meV": 0, "conduction_spin_splitting_coefficient_α_eV_Å": 0.12}, "ground_state": {"method": "r²SCAN+rVV10", "program": "dft", "energy_above_hull_meV_per_atom": 13, "magnetic_order": "none"}, "notes_on_the_results": {"notes": ["In so narrow a gap the coupling may have inverted the bands, which this calculation doesn't check.", "r²SCAN's gap with the coupling, 0.30 eV, is well under HSE06's with spin–orbit coupling, 0.56, which can make the spin splittings many times too large.", "Without the coupling, neither edge is a threefold level that lies clear of the other bands, so no split-off energy is given.", "Spins at the valence edge: the band's two branches lie 11 meV apart. The edge lies 0.007 Å⁻¹ from Γ, where time reversal makes them meet, and 2.5 meV higher than the band there. Near Γ they part by 2αk, with a linear coefficient α of 0.74 eV Å across [0 0 1] and next to nothing along it. The two branches carry next to no spin. What they have is about 1% of a full spin, and its share on one axis, 50%, doesn't count.", "Spins at the conduction edge: the band's two branches lie within 1 meV of each other. Near Γ they part by 2αk, with a linear coefficient α of 0.12 eV Å across [0 0 1] and next to nothing along it. The spins turn the opposite way to k as k goes round the point, in Dresselhaus's pattern. Their component along any one axis makes up at most 50% of their squared length, with each direction of k weighted by its splitting squared. Rashba's pattern makes up 0% of the spins' squared length, with the same weights."]}, "run_times": {"this_property": ["r²SCAN single point, 2 runs (6 atoms): 13 s (32 k-points) and 43 s (144 k-points) on 4 vCPUs (Intel Xeon).", "r²SCAN single point with band energies, 2 runs (6 atoms, 32 k-points): 14 s (bands at 3 k-points) and 42 s (bands at 42 k-points) on 4 vCPUs (Intel Xeon).", "r²SCAN+SOC single point with band energies (6 atoms, 32 k-points, with a search for the band edges over many further k-points): 2.2 min on 16 vCPUs (Intel Xeon).", "Together these used 43 vCPU-minutes."]}}